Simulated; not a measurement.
{"formula": "ScZrCSe", "space_group": "P-3m1", "property": "plasma frequency and Fermi velocity", "method": {"name": "r²SCAN", "program": "The DFT code and BoltzTraP2 26.3.1", "known_error": "In our tests on 28 metals, its plasma frequencies missed the measured ones by 13% in the median and were mostly too high, most of all in the magnets Fe and FeSn, at 1.7 and 2.6 times the measured."}, "notes": ["BoltzTraP2 interpolated the bands from 1293 irreducible k-points. The sums over the Fermi surface are at 300 K, without spin–orbit coupling. The plasma frequency is Drude's, unscreened. All electrons are taken to have one mean free path λ, which isn't calculated. Correlations that make electrons heavier are left out."], "values": {"plasma_frequency_eV": 2.55, "rms_fermi_velocity_1e5_m_per_s": 4.18, "resistivity_times_mean_free_path_1e-16_ohm_m2": 33.6, "lowest_plasma_frequency_eV": 0.7, "highest_plasma_frequency_eV": 3.09, "resistivity_times_mean_free_path_along_best_axis_1e-16_ohm_m2": 23.0, "resistivity_times_mean_free_path_along_worst_axis_1e-16_ohm_m2": 438}, "structure": {"cell": {"a": 3.491, "c": 12.466}, "sites": [["Sc", "2d", "1/3", "2/3", 0.0956], ["Zr", "2d", "1/3", "2/3", 0.4029], ["C", "1a", 0, 0, 0], ["C", "1b", 0, 0, 0.5], ["Se", "2d", "1/3", "2/3", 0.7501]], "relaxed_in": "r²SCAN", "starting_structure": "a calculated one from the Open Quantum Materials Database"}, "ground_state": {"method": "r²SCAN", "program": "dft", "energy_above_hull_meV_per_atom": 37, "magnetic_order": "none"}, "notes_on_the_results": {"notes": ["The plasma frequency is 3.09 eV in the ab plane and 0.70 along c, with a root mean square of 2.55. On their own k-mesh, these sums have 0.24 states per eV and atom at the Fermi level.", "The resistivity times λ is 23.0 × 10⁻¹⁶ Ω m² in the ab plane and 438 along c, with a harmonic mean of 33.6."]}, "run_times": {"this_property": ["r²SCAN single point with band energies (8 atoms, 450 k-points, bands at 77 k-points): 15 s on 4 vCPUs (AMD EPYC).", "r²SCAN single point with band energies, 6 runs (8 atoms, 450 k-points): from 8 s (bands at 182 k-points) to 22 s (bands at 1,293 k-points) on 16 vCPUs (AMD EPYC), summing to 76 s.", "BoltzTraP2, band interpolation and Boltzmann transport, 4 runs (8 atoms, 2 bands): from 3 s (77 irreducible k-points) to 10 s (1,293 irreducible k-points) on 4 vCPUs (AMD EPYC), summing to 20 s.", "Together these used 23 vCPU-minutes."]}}